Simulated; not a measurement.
{"formula": "C3H9ClN4O7", "space_group": "P-1", "property": "orbital make-up of the electronic states", "method": {"name": "r²SCAN+rVV10, with Löwdin's projections of the states", "program": "our DFT code", "known_error": "In our tests on 61 crystals, our DFT code and VASP agreed within 0.05 eV on a centre and 1 point on a share nine times in ten, but another choice of orbitals often changes a share by 10 to 60% of itself, and typically moves a centre by 0.1 eV, or by 0.3 for an early metal's d and 0.7 for a metal's p."}, "notes": ["Our DFT code projects the states on free atoms' orbitals, made orthogonal by Löwdin's method, and our own script averages over energy, so counts and shares are approximate.", "A shell's centre is the mean energy of the middle 80% of its filled states, over all its element's atoms, and its marks are the means around their 10% and 90% points. Its count includes its share of the bonds, so a formally empty shell has one too.", "What a shell has below the lowest energy that is counted, as in the 2s bands of N, O and F, is left out, so its count can be short.", "Energies are from the valence-band top, and states are counted down to −12 eV. A shell may have gaps between its marks, so its centre is a mean and needn't be a level. Weight in a distant band can pull a mark far out, and the centre too.", "The shares of the highest filled and the lowest empty state are means over any states that are degenerate with them. Those within 0.3 eV can differ, since a flatter band nearby can outweigh that state.", "The rest of the states lies in shells that aren't named, such as most elements' outer s, or in no orbital, as between the atoms.", "The remaining notes are on the crystal's structure and ground state.", "In a crystal of molecules, the gap in r²SCAN+rVV10 was typically 35 to 45% narrower than by G₀W₀ in our tests."], "values": {"filled_shells": {"C 2p": {"electrons_per_atom": 2.5, "centre_eV": -4.87, "lower_mark_eV": -8.9, "upper_mark_eV": -2.0}, "H 1s": {"electrons_per_atom": 0.5, "centre_eV": -5.52, "lower_mark_eV": -9.2, "upper_mark_eV": -2.7}, "O 2p": {"electrons_per_atom": 4.4, "centre_eV": -3.48, "lower_mark_eV": -8.1, "upper_mark_eV": -1.1}, "N 2p": {"electrons_per_atom": 2.3, "centre_eV": -7.36, "lower_mark_eV": -9.0, "upper_mark_eV": -4.6}, "Cl 3p": {"electrons_per_atom": 5.7, "centre_eV": -0.15, "lower_mark_eV": -0.9, "upper_mark_eV": 0.0}}, "shares_within_0.3_eV_of_the_valence_band_top_percent": {"Cl 3p": 87, "O 2p": 8, "N 2p": 2, "H 1s": 1, "C 2p": 1, "the rest": 1}, "shares_within_0.3_eV_of_the_conduction_band_bottom_percent": {"O 2p": 56, "N 2p": 36, "C 2p": 2, "H 1s": 1, "the rest": 4}, "shares_of_the_highest_filled_state_percent": {"Cl 3p": 90, "O 2p": 7, "N 2p": 2, "H 1s": 1, "the rest": 1}, "shares_of_the_lowest_empty_state_percent": {"O 2p": 56, "N 2p": 36, "C 2p": 2, "H 1s": 1, "the rest": 5}}, "structure": {"cell": {"a": 6.663, "b": 7.787, "c": 9.886, "alpha": 89.37, "beta": 99.66, "gamma": 114.94}, "sites": [["C", "2i", 0.1588, 0.3483, 0.2626], ["C", "2i", 0.2094, 0.5395, 0.1995], ["C", "2i", 0.3217, 0.7108, 0.2993], ["H", "2i", 0.0251, 0.2014, 0.0709], ["H", "2i", 0.0652, 0.935, 0.8033], ["H", "2i", 0.0522, 0.5439, 0.1494], ["H", "2i", 0.1014, 0.3413, 0.3604], ["H", "2i", 0.17, 0.7744, 0.8481], ["H", "2i", 0.3044, 0.3161, 0.2769], ["H", "2i", 0.3149, 0.5602, 0.1216], ["H", "2i", 0.3187, 0.5483, 0.8506], ["H", "2i", 0.4963, 0.7356, 0.9257], ["O", "2i", 0.0011, 0.6204, 0.3947], ["O", "2i", 0.2672, 0.9902, 0.2969], ["O", "2i", 0.2974, 0.0753, 0.6366], ["O", "2i", 0.3215, 0.7456, 0.5359], ["O", "2i", 0.357, 0.9051, 0.1157], ["O", "2i", 0.3678, 0.6854, 0.8504], ["O", "2i", 0.4001, 0.3738, 0.5989], ["N", "2i", 0.026, 0.8004, 0.835], ["N", "2i", 0.2046, 0.6902, 0.4236], ["N", "2i", 0.3146, 0.8873, 0.2309], ["N", "2i", 0.4327, 0.2397, 0.6407], ["Cl", "2i", 0.2166, 0.2536, 0.911]], "relaxed_in": "r²SCAN+rVV10", "starting_structure": "a measured one from the Crystallography Open Database"}, "ground_state": {"method": "r²SCAN+rVV10", "program": "our DFT code", "energy_above_hull_meV_per_atom": 550, "magnetic_order": "none"}, "run_times": {"this_property": ["Our DFT code, r²SCAN+rVV10 single point with density of states (48 atoms, 60 k-points, 480-point k-mesh for the density of states): 3.5 min on 16 vCPUs (Intel Xeon)."]}}